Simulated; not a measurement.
{"formula": "MgGeTeO6", "space_group": "P-31c", "property": "point defect", "of": {"defect": "Te vacancy"}, "method": {"name": "DD-RSH-CAM supercell at one k-point, with the atoms held where r²SCAN left them after a search in PBEsol, and corrected for its size", "program": "VASP 6.6.1, with our DFT code for the band gap and the permittivities, and pydefect 0.10.1 for the correction"}, "notes": ["Charges from +4 to −6 were calculated, in a supercell of 72 atoms whose images lie 9.9 Å apart. There, at one mean-value k-point, away from Γ, VASP relaxed 80 defect structures with PBEsol, and then, with r²SCAN, the best at each charge that the defect held. A relaxation stops, often at its first step in the second functional, once it is predicted to gain under 4 meV more in the first or 8 meV in the second, and that gain is counted. One that runs out of steps may have up to 50 meV left. The size correction (after Kumagai and Oba) uses a static permittivity of 7.8 to 10.6 by axis.", "Only the nearest neighbours are listed, so longer bonds may be left out.", "The remaining notes are on the crystal's structure and ground state.", "The gap in r²SCAN is typically 20 to 30% too narrow, by our tests."], "caution": "Some of these results are doubtful; see the notes after them.", "structure": {"cell": {"a": 4.969, "c": 9.096}, "sites": [["Mg", "2b", 0, 0, 0], ["Ge", "2c", "1/3", "2/3", 0.25], ["Te", "2d", "2/3", "1/3", 0.25], ["O", "12i", 0.0045, 0.359, 0.1354]], "relaxed_in": "r²SCAN", "starting_structure": "a calculated one from the Alexandria database"}, "values": {"host_band_gap_eV": 6.58, "stable_charges": null, "transition_levels": [{"charges": "+3/0", "above_valence_band_eV": 3.15, "below_conduction_band_eV": 3.44}, {"charges": "0/-1", "above_valence_band_eV": 3.85, "below_conduction_band_eV": 2.73}, {"charges": "-1/-2", "above_valence_band_eV": null, "below_conduction_band_eV": null}, {"charges": "-2/-4", "above_valence_band_eV": null, "below_conduction_band_eV": null}, {"charges": "-4/-6", "above_valence_band_eV": null, "below_conduction_band_eV": null}]}, "ground_state": {"method": "r²SCAN", "program": "our DFT code", "energy_above_hull_meV_per_atom": 0, "magnetic_order": "none"}, "notes_on_the_results": {"notes": ["VASP then ran DD-RSH-CAM on eleven of the defect's structures and on the perfect cell, with the atoms held. Those are the states that were stable in r²SCAN or might become so, and the hybrid hasn't tested any other charge. The valence-band top is the perfect cell's highest level, moved by r²SCAN's step from its k-point to the true top, and the gap of 6.6 eV is DD-RSH-CAM's by our DFT code. These values leave out spin–orbit coupling, which hardly changes the ground state's gap. DD-RSH-CAM's share of exact exchange falls from 100% at short range to 29% at long range, which is the inverse of the crystal's electronic permittivity, and is half way between at 0.3 Å.", "A hybrid can put a charge's structures and spins in another order than r²SCAN does, and tends to favour bonds between anions. So any other one that r²SCAN had relaxed was to be repeated too, if by r²SCAN's differences of energy it would come within 0.2 eV of being stable in DD-RSH-CAM, or within 0.8 eV where it has more such bonds than r²SCAN's choice. That added six runs, at a charge of +4, −1, −2, −3 and −4. For the charge of −1, a state with one fewer such bond lies 0.24 eV below the first one that DD-RSH-CAM ran, and takes its place. r²SCAN had put it 0.06 eV above its own choice. For the charge of −2, a state with one more such bond and no unpaired electron lies 0.45 eV below the first one that DD-RSH-CAM ran, and takes its place. r²SCAN had put it 0.13 eV above its own choice. For the charge of −4, a state with one more such bond and no unpaired electron lies 0.66 eV below the first one that DD-RSH-CAM ran, and takes its place. r²SCAN had put it about as low as its own choice.", "The level (+3/0) lies 3.15 eV above the valence-band top and 3.44 eV below the conduction-band bottom. It takes more than one electron at once (negative U), and there the charge +2 lies 0.32 eV higher and +1 lies 0.45 eV higher. (0/−1) lies 3.85 eV above the valence-band top and 2.73 eV below the conduction-band bottom.", "At a charge of −6, its 6 nearest O (at first 1.93 Å away) move about 0.2 Å outwards. At a charge of −4, its 6 nearest O (at first 1.93 Å away) move by up to 0.3 Å outwards and 0.2 Å inwards, and two O have formed a bond of 1.50 Å. At a charge of −2, one O atom nearby moves 1.7 Å, into the empty site, and then has 2 O at 1.44 to 1.51 Å. At a charge of −1, with one unpaired electron and 85% of the atoms' spin on four O, its 6 nearest O (at first 1.93 Å away) move by up to 0.1 Å outwards and 0.3 Å inwards, and two O have formed a bond of 1.35 Å. At a charge of 0, its 6 nearest O (at first 1.93 Å away) move about 0.15 Å inwards, and 6 atoms have between them formed 3 O–O bonds of 1.49 Å. At a charge of +3, with one unpaired electron and 92% of the atoms' spin on two O, one O atom nearby moves 1.7 Å, into the empty site, and then has 2 O at 1.42 to 1.45 Å, while one other O atom moves 1.2 Å towards the site, and 6 atoms have between them formed 4 O–O bonds of 1.35 to 1.45 Å.", "At a charge of −3, DD-RSH-CAM leaves a force of 4.9 eV/Å, net of any in the perfect cell, on an atom of a localised state that misses being stable by 0.17 eV, so that state might gain up to some tenths of an eV by relaxing.", "At a charge of −4 or above, the vacancy's holes can bond the anions around it in many ways. So further starting structures brought those anions together, or moved one towards the empty site. The most promising new structures, if any, were also relaxed in r²SCAN, and count where it finds them clearly lower. A still lower one isn't ruled out. At a charge of −6 the correction for the cell's size is 11.6 eV. It takes the charge as a point, and hasn't been tested here at so high a charge, so what rests on that state is less sure than usual.", "The study in r²SCAN has these doubts, which the hybrid hasn't tested. With the Fermi level at the conduction-band bottom, Ge on Te's site and a distant vacancy of Ge together cost 7.1 eV less, so there this vacancy may turn into such a pair.", "In the study in r²SCAN, the last electron at a charge of −6 is bound hardly more deeply, if at all, than one that traps itself in the perfect crystal, which gains perhaps 0.22 eV with its self-interaction avoided. So it may belong or pass to the host, and that charge may not be stable. In our tests on nine oxides of Zn, Cd or main-group metals, DD-RSH-CAM's gap was always wider than the measured one, by 0.7 eV on average. So this gap may be too wide, and levels may lie nearer one edge or both than is given.", "Separate calculations, on this crystal or similar ones, suggest that, at a charge of −1, −2, −3, −4, −5 or −6, the vacancy may have a lower structure than this search found. So the values that this is estimated to change most aren't given, and others may be off by some tenths of an eV. The other values and notes are for the structures that were found, which may persist behind a barrier that wasn't calculated."], "on_the_method": {"known_error": "This sort of defect wasn't checked systematically, but donors' levels deeper than 0.1 eV were 0.4 eV from measured ones on average, and anion vacancies' 0.2 eV."}}, "run_times": {"this_property": ["Our DFT code, r²SCAN DFPT permittivity and Born charges with their ground state (18 atoms, 75 k-points, further k-points of its own for the field's response): 13 s on 16 vCPUs (AMD EPYC).", "Our DFT code, RPA@r²SCAN dielectric matrix at one q-point with its ground state (18 atoms, 4 k-points, 811 empty bands, 150 eV screening cutoff): 14 s on 16 vCPUs (AMD EPYC).", "Our DFT code, DD-RSH-CAM single point (18 atoms, 32 k-points): 18 s on 16 vCPUs (AMD EPYC).", "Our DFT code, DD-RSH-CAM's screened stand-in single point with band energies (18 atoms, 32 k-points, bands at 3 k-points): 44 s on 16 vCPUs (AMD EPYC).", "Our DFT code, r²SCAN single point (18 atoms, 75 k-points): 8 s on 4 vCPUs (Intel Xeon Platinum 8488C).", "Our DFT code, HSE06 single point with band energies (18 atoms, 32 k-points, bands at 3 k-points): 45 s on 16 vCPUs (Intel Xeon Platinum 8488C).", "Our DFT code, r²SCAN single point with band energies (18 atoms, 144 k-points, bands at 4 k-points): 15 s on 4 vCPUs (Intel Xeon 6975P-C).", "Our DFT code, r²SCAN DFPT Γ-point phonons, permittivity and Born charges with their ground state (18 atoms, 75 k-points, further k-points of its own for the field's response): 29 s on 16 vCPUs (AMD EPYC).", "pydefect, finite-size charge corrections, 110 runs: 2 to 3 s each on 4 vCPUs, summing to 4.4 min.", "Its runs, timed or not, include those on the perfect crystal, and the semilocal search for the defect's structures."]}}